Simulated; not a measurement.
{"material": "amorphous Al₇₇Ti₁₄Hf₉ oxide", "nominal_atomic_percent": {"Al": 29.45, "Hf": 3.44, "O": 61.76, "Ti": 5.35}, "how_its_cells_were_made": "The learned potential PET-MAD-S 1.6 cooled 6 melts of about 102 atoms (starting temperature 3100 to 3700 K) at 69 to 82 K/ps, with its pressure corrected to DFT's, to 45% of their starting temperature, and then to 300 K in a few ps. VASP, in r²SCAN+rVV10 without spin, then relaxed each glass's atoms and volume at 0 K. Springs kept the hot anions from pairing. So fast a quench leaves more disorder than a real glass has, and the composition may really crystallise or unmix.", "cell": "Number 3 of 6. One cell's values scatter about the glass's.", "atoms_in_the_cell": {"Al": 30, "Hf": 4, "O": 63, "Ti": 5}, "structure": {"method": "A learned potential's quench, last relaxed in r²SCAN+rVV10 by our DFT code.", "cubic_cell_side_angstrom": 10.468, "positions_angstrom": {"Al": [[0.64, 7.35, 9.63], [4.02, 7.12, 9.61], [3.01, 2.2, 3.39], [2.57, 9.17, 6.65], [7.32, 9.68, 5.04], [4.61, 4.78, 2.69], [7.25, 0.51, 9.85], [9.98, 2.62, 1.62], [8.39, 3.4, 9.31], [2.73, 7.05, 1.87], [5.67, 8.86, 7.54], [5.04, 5.7, 7.4], [4.33, 0.56, 5.81], [7.08, 1.67, 6.99], [3.38, 3.7, 5.54], [8.98, 2.31, 4.61], [2.68, 9.31, 3.47], [2.16, 4.06, 1.03], [3.01, 6.66, 5.12], [5.12, 0.21, 3.08], [0.46, 6.99, 6.97], [8.0, 6.11, 0.4], [0.58, 4.35, 8.52], [5.52, 4.36, 10.02], [2.24, 9.35, 0.12], [3.07, 3.42, 8.42], [4.8, 2.3, 1.02], [7.51, 1.44, 2.48], [6.09, 7.01, 4.77], [10.35, 5.96, 1.5]], "Hf": [[9.62, 10.08, 7.66], [8.96, 7.15, 3.91], [8.34, 4.83, 6.3], [4.49, 0.84, 8.9]], "O": [[3.2, 0.21, 10.18], [10.24, 8.18, 8.04], [1.03, 9.37, 4.04], [1.21, 10.18, 7.01], [8.82, 10.14, 9.47], [7.94, 0.53, 1.07], [3.06, 7.49, 3.61], [9.4, 8.89, 2.35], [4.0, 4.23, 7.08], [1.38, 6.59, 0.75], [5.73, 1.2, 0.04], [4.47, 2.95, 9.53], [1.43, 2.92, 3.64], [7.54, 5.96, 4.81], [10.34, 1.22, 5.08], [0.98, 6.03, 8.35], [4.28, 7.17, 0.88], [8.61, 6.03, 2.08], [0.48, 9.11, 10.41], [7.01, 8.17, 3.63], [4.1, 9.79, 7.37], [5.36, 4.03, 1.27], [4.66, 6.39, 5.71], [6.89, 7.43, 0.46], [10.43, 0.87, 1.95], [2.79, 1.69, 7.98], [4.2, 3.59, 3.94], [0.48, 4.18, 1.76], [5.38, 9.4, 1.99], [4.39, 5.42, 9.24], [3.08, 1.9, 5.37], [9.51, 2.86, 0.0], [6.18, 9.96, 8.8], [7.8, 2.83, 5.86], [1.87, 3.91, 9.74], [8.67, 2.74, 2.82], [5.7, 0.09, 4.72], [9.33, 4.27, 8.08], [6.45, 8.37, 6.05], [0.31, 6.29, 3.27], [2.52, 8.03, 9.38], [5.35, 1.51, 6.95], [2.25, 5.06, 5.06], [9.79, 3.95, 4.87], [9.08, 8.95, 5.0], [7.47, 2.03, 8.7], [3.12, 2.63, 1.58], [10.24, 1.55, 7.82], [6.7, 5.13, 7.32], [3.32, 9.63, 5.14], [8.07, 0.63, 3.95], [3.41, 0.51, 3.07], [1.48, 3.54, 7.21], [9.79, 6.36, 5.84], [2.04, 7.52, 6.32], [9.63, 6.39, 10.3], [5.78, 1.73, 2.5], [5.46, 6.25, 3.15], [7.9, 0.12, 6.63], [7.28, 4.65, 10.04], [2.43, 8.85, 1.76], [2.99, 5.23, 2.1], [5.03, 7.4, 8.18]], "Ti": [[5.88, 7.72, 1.9], [10.03, 10.21, 3.89], [9.62, 9.98, 0.93], [0.77, 4.54, 3.97], [1.24, 1.65, 6.84]]}}, "density": {"method": "The volume that VASP's r²SCAN+rVV10 gave after the learned potential's quench.", "known_error": "It was 4% from the measured density (root mean square) in 45 oxide glasses and dense films.", "g_per_cm3": 4.01}, "thermal_conductivity": {"method": "Calculated by the harmonic theory of Allen and Feldman, in r²SCAN+rVV10 without spin, by our plane-wave PAW DFT code. That relaxed the cell's atoms again at its volume, to 0.003 eV/Å, and found its force constants by perturbation theory, at 500 eV and Γ. They were interpolated to 4×4×4 wavevectors, with the long-ranged forces of the Born charges. A mode's diffusivity sums its couplings to the others by the heat flux, and we gave that sum's delta function a Gaussian's standard deviation of 1.4 meV, which is four spacings of the lower half of the modes. The modes have Bose–Einstein statistics, and the structure is frozen at every temperature. Anharmonicity, the long free paths of sound waves, any electrons' heat and a film's interfaces are left out.", "known_error": "It usually reads low, and it failed its check on films. For about 55 bulk oxide glasses at room temperature, it gave a median 0.8 of the measured value, and 0.65 to 1.1 for eight in ten. About a quarter of those were measured as diffusivities, which we multiplied by our own heat capacities. For 19 oxide and nitride films the median was 0.8 too, but that range was 0.5 to 1.6, and it predicted the changes between one laboratory's films no better than assuming none. In–Zn and In–Ga–Zn oxides read 0.45 to 0.75, and no oxide of Hf or Zr could be checked. Other temperatures are nearly unchecked, and the cold values can be much lower still, as Si₃N₄'s was at 100 K.", "at_300_k_w_per_m_k": 1.18, "along_x_y_and_z_at_300_k_w_per_m_k": [1.14, 1.16, 1.25], "by_temperature_w_per_m_k": {"100 K": 0.457, "150 K": 0.716, "200 K": 0.918, "250 K": 1.07, "300 K": 1.18, "400 K": 1.33, "500 K": 1.41, "600 K": 1.47}}, "dielectric_response": {"method": "Perturbation theory in r²SCAN+rVV10 by our DFT code, on a shifted 2×2×2 mesh, with the ions' part from the harmonic modes at Γ. One soft mode can dominate that part in a cell.", "known_error": "These weren't themselves checked against measurements. In 356 oxide cells both constants were a median 2% above those of a method in VASP, whose static constant erred by about 25% against measured oxides. That one was 1.6 to 1.8 times too high for five of nine films with much La or Zr, and only 0.4 to 0.6 of the four highest measured constants, those of Nb₂O₅, SrTa₂O₆, LaLuO₃ and a bismuth borate.", "electronic_dielectric_constant": 3.24, "static_dielectric_constant": 9.94, "mean_born_charges_e": {"Al": 2.86, "Hf": 4.62, "O": -1.98, "Ti": 4.03}}, "run_times": ["r²SCAN+rVV10 relaxation, perturbation theory with a field and Allen–Feldman sums in our DFT code (102 atoms): 403 s on 16 vCPUs (AMD EPYC)."]}